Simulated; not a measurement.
{"material": "amorphous SiO₂/largely crystalline HfO₂ with an oxide layer of 75% Ba and 25% Ga", "family": "dipole layers between amorphous silica and largely crystalline hafnia", "design": {"dopant": "Ba", "codopant": "Ga", "share": 25}, "added_cations_1e14_per_cm2": {"Ba": 5.44, "Ga": 1.81}, "method": "Learned potentials made this structure. NEP89 quenched the two films, and PET-MAD relaxed them, and then, with every mass set to 25 u, melted the middle of the stack at 5000 K, held it at 3200 K for 4.5 ps, cooled it to 1400 K in 9 ps and then to 100 K, and relaxed it. r²SCAN at 500 eV (PAW, Γ point, dipole correction) then relaxed it for up to 12 steps, towards 0.12 eV/Å. Atoms tagged 0 stayed where the potentials put them, and those tagged 2 moved as one body. The undoped stacks' and crystalline oxides' values were calculated beforehand in the DFT code, with the same PAW files. A threshold shift is the vacuum step of a blank, which is the same stack with a layer of HfO₂, less this stack's.", "check_against_measurements": "This method missed its check: for six elements, differences between mean shifts were 0.32 V off, where 0.25 was allowed and predicting no change gives 0.44. That supports a large change's direction, and not its size. The other quantities are unchecked. No measured shift was compared for Ba. No measured shift was compared for Ga.", "limits": "There is no silicon channel, gate metal or fixed charge, and the layer was put at the interface by hand. The potentials have no explicit long-range electrostatics. PET-MAD's energies favour large dipoles more than r²SCAN's do, so it probably exaggerates differences between layers. The slab's free faces can set its gap. The melt's height is fixed by an assumed volume for each oxide, which the added thickness mostly repeats.", "note": "This is one small glass. Its step scatters from glass to glass by 0.6 to 1.2 V, depending on the layer, so only the mean of many is a prediction. A state's shares are as the DFT code divides it among the atoms, and another division would give other shares.", "zero_of_the_shifts": "The blank only adds HfO₂ to HfO₂, which should shift nothing, yet its vacuum step lies 0.26 ± 0.05 V from that of the stack with no layer, for an unknown cause. So the zero of these shifts is unsure by about that much, and those from the blank were mostly more negative than the measured ones.", "threshold_shift_of_all_cells_V": {"mean": -0.986, "standard_error": 0.088, "cells": 128, "mean_from_the_stack_with_no_layer": -0.721}, "r2SCAN": {"vacuum_step_hafnia_less_silica_eV": -2.439, "slab_gap_eV": 3.229, "highest_filled_state_shares": {"Si": 0.04, "O": 0.94, "Hf": 0.0, "Ba": 0.01, "Ga": 0.0}, "lowest_empty_state_shares": {"Si": 0.0, "O": 0.4, "Hf": 0.6, "Ba": 0.0, "Ga": 0.0}, "threshold_shift_V": 0.507, "largest_force_left_eV_per_angstrom": 0.512, "dopants": {"Ba": {"effective_coordination_number": 5.54, "oxygen_bond_angstrom": 2.711, "share_of_its_oxygens_on_Si": 0.5, "share_of_its_oxygens_on_Hf": 0.5}, "Ga": {"effective_coordination_number": 3.75, "oxygen_bond_angstrom": 1.848, "share_of_its_oxygens_on_Si": 0.0, "share_of_its_oxygens_on_Hf": 0.75}}, "Si_O_Si_bridges": 46, "oxygens_on_one_Si": 5, "O_O_bonds": 0}, "structure_from_the_learned_potentials": {"cell_angstrom": [10.5, 10.5, 29.0], "elements": "Si O O O O Si Si O O O Si O Si O O Si Si O Si Si O O O O O O O Si O O Si O O O O O O O Si O Si Si O O Si O Si O O O O Si O O O O Si O O O Si O O Si O O Si O O Si Si Si O Hf Hf O O O O O O O O Hf O Hf O O O O O Hf O Hf O Hf O O O O O Hf Hf O O Hf Hf O O O O O Hf Hf O O O O Hf Hf O O O O Hf Hf O O O O Hf Hf O O Hf Hf O Hf Hf O O O Hf O O Ba O O Ba O O Ga O Ga Ba Ba O Ba Ba O O", "tags": "00000101101101110010101010110010110000110110010101101101111000011010010022122212111111222121212112212111221211122211112212211211122222211221221111111111111111111", "positions_angstrom": [[2.89, 8.423, 5.636], [7.888, 6.806, 5.984], [8.286, 2.009, 6.963], [9.665, 8.575, 5.488], [4.387, 8.602, 5.061], [7.751, 1.98, 13.152], [6.776, 9.222, 8.518], [4.295, 3.877, 9.324], [0.282, 4.203, 12.446], [8.072, 8.752, 7.654], [10.378, 8.334, 10.954], [10.16, 7.089, 9.914], [1.938, 3.24, 6.703], [7.145, 10.486, 9.474], [8.193, 6.347, 13.483], [9.177, 5.803, 9.739], [1.843, 8.073, 8.177], [3.144, 2.26, 6.224], [7.888, 7.031, 12.093], [1.388, 6.0, 6.178], [5.738, 2.006, 10.415], [4.971, 0.527, 5.471], [1.177, 7.868, 11.869], [1.742, 9.541, 5.279], [9.698, 4.336, 10.164], [8.966, 5.626, 8.173], [7.918, 6.144, 10.722], [9.769, 3.366, 11.459], [0.643, 9.047, 7.636], [0.4, 2.81, 6.399], [0.409, 0.808, 9.928], [2.182, 4.626, 5.94], [3.961, 7.644, 11.433], [9.745, 3.715, 15.447], [7.006, 9.18, 5.226], [5.868, 2.868, 5.915], [1.496, 6.551, 7.709], [10.315, 5.756, 5.88], [2.445, 7.011, 11.014], [6.07, 8.147, 9.564], [8.16, 8.385, 6.059], [6.394, 0.573, 10.795], [7.321, 0.775, 12.086], [10.125, 0.452, 6.008], [8.85, 5.644, 6.549], [1.962, 0.748, 10.129], [0.329, 9.528, 6.098], [2.175, 8.144, 9.726], [4.987, 1.571, 7.975], [10.256, 1.892, 11.022], [2.414, 5.823, 12.431], [9.874, 1.693, 6.98], [10.276, 9.821, 10.356], [5.222, 9.983, 11.226], [2.157, 7.042, 5.201], [6.422, 7.794, 12.158], [5.37, 8.344, 11.025], [2.552, 5.738, 9.932], [9.045, 8.234, 11.946], [5.635, 9.435, 7.391], [4.702, 1.822, 6.382], [6.578, 3.609, 8.277], [3.113, 8.473, 7.253], [1.958, 4.232, 12.433], [8.962, 1.29, 13.979], [1.97, 3.516, 8.288], [2.73, 4.17, 9.587], [10.328, 1.296, 8.465], [8.047, 4.34, 6.085], [5.399, 2.766, 9.015], [7.188, 3.207, 6.807], [5.518, 9.542, 5.777], [3.477, 2.083, 22.112], [10.476, 0.613, 23.505], [1.626, 7.354, 17.957], [6.972, 2.082, 22.116], [5.222, 4.57, 23.881], [5.227, 7.011, 23.932], [7.265, 6.33, 18.819], [5.228, 9.82, 23.878], [1.548, 1.357, 16.638], [10.156, 6.078, 18.491], [8.711, 8.624, 20.234], [3.314, 9.805, 19.748], [1.675, 8.604, 20.278], [0.158, 4.56, 19.695], [10.473, 4.611, 21.924], [10.471, 7.334, 22.119], [10.482, 9.862, 21.92], [1.5, 0.594, 19.718], [1.729, 9.817, 23.875], [5.439, 7.455, 18.452], [3.474, 4.611, 21.926], [3.498, 4.624, 19.867], [10.474, 2.085, 22.118], [6.808, 4.581, 19.714], [4.992, 5.946, 19.691], [3.475, 7.332, 22.122], [8.722, 4.57, 23.88], [1.943, 5.84, 19.467], [6.979, 7.33, 22.113], [2.042, 2.059, 18.435], [8.759, 7.509, 18.081], [3.304, 3.689, 18.067], [1.729, 1.758, 23.928], [3.477, 0.612, 23.503], [10.264, 1.867, 15.433], [8.721, 7.015, 23.939], [7.003, 8.799, 18.119], [2.385, 3.323, 13.648], [8.701, 3.708, 20.191], [3.481, 9.857, 21.921], [6.975, 5.864, 23.508], [8.723, 3.2, 22.407], [5.216, 3.443, 20.307], [4.762, 3.999, 15.631], [4.967, 6.553, 16.779], [8.977, 0.685, 19.802], [6.974, 0.615, 23.507], [8.724, 8.45, 22.404], [5.262, 9.005, 20.158], [1.722, 4.567, 23.88], [8.729, 9.823, 23.872], [0.711, 0.202, 14.447], [8.511, 2.155, 18.425], [1.724, 8.448, 22.404], [8.793, 7.273, 16.198], [1.822, 3.351, 20.285], [7.201, 3.645, 18.005], [5.222, 1.763, 23.934], [5.224, 3.202, 22.406], [5.228, 8.448, 22.405], [1.718, 7.009, 23.934], [6.975, 9.86, 21.923], [10.47, 5.863, 23.51], [7.132, 10.028, 19.75], [0.072, 3.007, 18.424], [1.725, 3.2, 22.404], [3.472, 5.862, 23.511], [10.48, 8.702, 18.182], [8.723, 1.763, 23.934], [6.976, 4.608, 21.925], [10.465, 9.812, 19.856], [6.758, 1.088, 18.676], [6.593, 2.428, 14.132], [5.179, 1.604, 16.226], [2.193, 5.958, 16.582], [3.453, 8.255, 18.405], [0.138, 5.8, 14.698], [1.71, 8.474, 16.186], [9.029, 1.172, 16.794], [2.004, 10.233, 15.654], [8.358, 3.22, 12.248], [3.738, 4.967, 16.647], [7.153, 4.787, 15.376], [2.845, 1.018, 12.412], [3.674, 10.208, 14.922], [9.061, 9.226, 14.457], [3.712, 7.666, 14.59], [3.674, 0.792, 18.507], [2.342, 3.472, 11.013]]}, "structure_after_r2SCAN": {"cell_angstrom": [10.5, 10.5, 29.0], "elements": "Si O O O O Si Si O O O Si O Si O O Si Si O Si Si O O O O O O O Si O O Si O O O O O O O Si O Si Si O O Si O Si O O O O Si O O O O Si O O O Si O O Si O O Si O O Si Si Si O Hf Hf O O O O O O O O Hf O Hf O O O O O Hf O Hf O Hf O O O O O Hf Hf O O Hf Hf O O O O O Hf Hf O O O O Hf Hf O O O O Hf Hf O O O O Hf Hf O O Hf Hf O Hf Hf O O O Hf O O Ba O O Ba O O Ga O Ga Ba Ba O Ba Ba O O", "tags": "00000101101101110010101010110010110000110110010101101101111000011010010022122212111111222121212112212111221211122211112212211211122222211221221111111111111111111", "positions_angstrom": [[2.89, 8.423, 5.636], [7.888, 6.806, 5.984], [8.286, 2.009, 6.963], [9.665, 8.575, 5.488], [4.387, 8.602, 5.061], [8.142, 2.046, 12.927], [6.776, 9.222, 8.518], [4.318, 3.84, 9.348], [0.334, 4.281, 12.362], [8.072, 8.752, 7.654], [10.467, 8.376, 10.933], [10.213, 7.223, 9.81], [1.938, 3.24, 6.703], [7.205, 10.478, 9.445], [8.377, 6.317, 13.382], [9.295, 5.889, 9.686], [1.843, 8.073, 8.177], [3.144, 2.26, 6.224], [8.018, 7.065, 12.056], [1.388, 6.0, 6.178], [5.801, 1.972, 10.421], [4.971, 0.527, 5.471], [1.217, 7.75, 11.852], [1.742, 9.541, 5.279], [9.964, 4.466, 10.046], [8.966, 5.626, 8.173], [8.047, 6.183, 10.685], [9.906, 3.452, 11.291], [0.643, 9.047, 7.636], [0.4, 2.81, 6.399], [0.548, 0.858, 9.854], [2.182, 4.626, 5.94], [4.024, 7.655, 11.42], [10.159, 3.871, 15.342], [7.006, 9.18, 5.226], [5.868, 2.868, 5.915], [1.496, 6.551, 7.709], [10.315, 5.756, 5.88], [2.506, 6.982, 10.989], [6.101, 8.13, 9.555], [8.16, 8.385, 6.059], [6.538, 0.572, 10.794], [7.571, 0.779, 12.002], [10.125, 0.452, 6.008], [8.85, 5.644, 6.549], [2.113, 0.805, 9.886], [0.329, 9.528, 6.098], [2.233, 8.124, 9.723], [4.987, 1.571, 7.975], [10.478, 2.002, 10.913], [2.556, 5.738, 12.466], [9.874, 1.693, 6.98], [10.48, 9.897, 10.435], [5.387, 9.97, 11.273], [2.157, 7.042, 5.201], [6.497, 7.735, 12.146], [5.46, 8.329, 11.026], [2.568, 5.696, 9.946], [9.121, 8.308, 11.903], [5.635, 9.435, 7.391], [4.702, 1.822, 6.382], [6.578, 3.609, 8.277], [3.113, 8.473, 7.253], [1.984, 4.193, 12.428], [9.623, 1.633, 13.472], [1.97, 3.516, 8.288], [2.755, 4.129, 9.589], [10.328, 1.296, 8.465], [8.047, 4.34, 6.085], [5.427, 2.74, 9.02], [7.188, 3.207, 6.807], [5.518, 9.542, 5.777], [4.008, 2.147, 21.679], [11.007, 0.676, 23.072], [2.115, 7.417, 17.604], [7.503, 2.146, 21.684], [5.752, 4.634, 23.449], [5.758, 7.075, 23.5], [7.783, 6.331, 18.398], [5.759, 9.883, 23.445], [2.188, 1.484, 16.199], [10.687, 6.143, 18.095], [9.217, 8.706, 19.808], [3.847, 9.836, 19.332], [2.189, 8.642, 19.843], [0.685, 4.599, 19.269], [11.004, 4.674, 21.492], [11.002, 7.398, 21.687], [11.012, 9.925, 21.488], [2.035, 0.634, 19.3], [2.26, 9.88, 23.443], [5.95, 7.456, 18.083], [4.004, 4.675, 21.494], [4.044, 4.681, 19.439], [11.005, 2.149, 21.686], [7.362, 4.576, 19.284], [5.537, 6.005, 19.378], [4.005, 7.395, 21.69], [9.253, 4.634, 23.448], [2.48, 5.876, 19.074], [7.509, 7.394, 21.681], [2.574, 2.104, 18.038], [9.263, 7.569, 17.74], [3.866, 3.716, 17.649], [2.259, 1.822, 23.496], [4.008, 0.676, 23.07], [11.012, 2.214, 14.841], [9.251, 7.078, 23.507], [7.488, 8.818, 17.719], [2.152, 3.187, 13.679], [9.249, 3.781, 19.778], [4.011, 9.92, 21.489], [7.506, 5.928, 23.076], [9.254, 3.264, 21.974], [5.747, 3.467, 19.878], [4.984, 4.055, 14.985], [5.447, 6.447, 16.481], [9.508, 0.762, 19.268], [7.504, 0.678, 23.075], [9.255, 8.514, 21.972], [5.794, 9.061, 19.75], [2.253, 4.63, 23.448], [9.259, 9.887, 23.44], [1.217, 0.236, 14.042], [9.115, 2.164, 17.789], [2.254, 8.511, 21.972], [9.258, 7.477, 15.865], [2.369, 3.401, 19.866], [7.727, 3.646, 17.585], [5.753, 1.827, 23.502], [5.754, 3.266, 21.974], [5.758, 8.512, 21.973], [2.249, 7.073, 23.502], [7.506, 9.924, 21.491], [11.0, 5.926, 23.078], [7.65, 10.107, 19.272], [0.636, 3.049, 18.019], [2.256, 3.264, 21.972], [4.002, 5.926, 23.079], [10.977, 8.771, 17.795], [9.253, 1.827, 23.501], [7.506, 4.672, 21.493], [10.984, 9.9, 19.429], [7.355, 1.065, 18.046], [7.147, 2.303, 14.132], [5.462, 1.652, 15.9], [2.643, 6.03, 16.223], [3.993, 8.298, 17.99], [0.408, 6.074, 14.479], [2.186, 8.542, 15.86], [9.789, 1.22, 16.23], [2.471, 10.275, 15.284], [8.405, 3.312, 11.904], [4.127, 4.963, 16.2], [7.492, 4.748, 15.145], [3.051, 0.919, 12.139], [4.148, 10.203, 14.568], [9.41, 9.66, 14.401], [4.19, 7.635, 14.322], [4.231, 0.857, 18.171], [2.448, 3.426, 11.052]]}, "run_times": ["melt and quench of 2 cells with the learned potential PET-MAD, 64 runs (161 atoms): 2,061 to 5,702 s each on 4 vCPUs (AMD EPYC, Intel Xeon).", "r²SCAN relaxation, 128 runs (161 atoms): 118 to 1,322 s each on 16 vCPUs (AMD EPYC, Intel Xeon).", "HSE06 single point, 4 runs (161 atoms): 533 to 965 s each on 16 vCPUs (AMD EPYC, Intel Xeon)."]}